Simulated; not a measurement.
{"formula": "BaInIO6", "space_group": "P312", "property": "phonon spectrum", "method": {"name": "harmonic phonons by finite displacements in r²SCAN", "program": "The DFT code for the forces and phonopy 4.13 for the dynamical matrices, with our own scripts for the force constants, their interpolation and the sums", "known_error": "In our tests of r²SCAN on insulators without moments, the highest optical frequency at Γ, without any longitudinal shift, was typically 1.3% from the measured one (91 crystals) and the entropy at 298 K 1.2% (62), with nine in ten within about 6 and 4%, but one soft polar mode was 30% too low. Those tests had phonopy's usual interpolation, and not this one, which hasn't been tested against measurement. It's least sure for the softest sound waves, which it can make too stiff or too soft, and so for the displacements, above all in layers, chains or molecules."}, "notes": ["The force constants are from frozen waves at 4 distinct wavevectors, on a superlattice that is at least 10 Å across.", "The LO–TO splitting is from Born charges and ε∞ found by perturbation theory with r²SCAN.", "The optical frequencies at Γ are without the shift of the longitudinal modes.", "The sums over the modes are given whether or not the crystal survives to each temperature, and leave out anharmonicity and thermal expansion.", "An instability between the calculated wavevectors could be missed, as could a weak one to a uniform strain.", "The Debye temperature is that of a Debye spectrum with the same mean frequency, and can lie far from the usual one, which rests on the sound waves.", "The values leave out spin–orbit coupling.", "The remaining notes are on the crystal's structure and ground state.", "The gap in r²SCAN is typically 20 to 30% too narrow, by our tests."], "structure": {"cell": {"a": 5.441, "c": 5.679}, "sites": [["Ba", "1a", 0, 0, 0], ["In", "1d", "1/3", "2/3", 0.5], ["I", "1f", "2/3", "1/3", 0.5], ["O", "6l", 0.397, 0.0377, 0.6928]], "relaxed_in": "r²SCAN", "starting_structure": "a calculated one from the Alexandria database"}, "values": {"has_imaginary_modes": false, "highest_frequency_cm-1": 712, "optical_frequencies_at_gamma_cm-1": [94, 94, 95, 123, 176, 176, 244, 253, 253, 293, 327, 327, 424, 424, 503, 514, 514, 577, 587, 587, 635, 649, 649, 693], "highest_longitudinal_frequency_at_gamma_cm-1": 712, "frequencies_at_zone_boundary_cm-1": {"L": [35, 58, 82, 95, 97, 113, 157, 185, 192, 213, 223, 249, 264, 340, 353, 433, 446, 501, 518, 546, 592, 594, 624, 633, 664, 669, 694], "M": [46, 57, 87, 92, 93, 108, 162, 184, 200, 214, 219, 251, 268, 335, 350, 444, 448, 486, 513, 556, 593, 604, 615, 623, 646, 695, 699], "A": [55, 55, 79, 79, 85, 120, 143, 171, 171, 249, 251, 251, 284, 330, 330, 420, 420, 516, 516, 535, 577, 597, 597, 643, 643, 692, 709]}, "dispersion_cm-1": {"(ζ, 0, 0)": {"ζ = 0": [0, 0, 0, 94, 95, 109, 123, 176, 181, 244, 253, 277, 293, 327, 334, 424, 435, 503, 514, 575, 577, 587, 601, 635, 649, 693, 712], "ζ = 1/4*": [32, 53, 79, 87, 97, 114, 118, 179, 185, 232, 254, 255, 281, 331, 342, 435, 439, 495, 514, 562, 590, 594, 606, 631, 648, 694, 707], "ζ = 1/2": [46, 57, 87, 92, 93, 108, 162, 184, 200, 214, 219, 251, 268, 335, 350, 444, 448, 486, 513, 556, 593, 604, 615, 623, 646, 695, 699]}, "(ζ, ζ, 0)": {"ζ = 0": [0, 0, 0, 94, 95, 109, 123, 176, 181, 244, 253, 277, 293, 327, 334, 424, 435, 503, 514, 575, 577, 587, 601, 635, 649, 693, 712], "ζ = 1/3*": [63, 68, 85, 96, 98, 106, 163, 179, 182, 224, 228, 245, 268, 330, 353, 446, 451, 485, 510, 554, 594, 612, 614, 616, 667, 682, 694], "ζ = 1/2": [46, 57, 87, 92, 93, 108, 162, 184, 200, 214, 219, 251, 268, 335, 350, 444, 448, 486, 513, 556, 593, 604, 615, 623, 646, 695, 699]}, "(0, 0, ζ)": {"ζ = 0": [0, 0, 0, 94, 94, 113, 147, 176, 176, 251, 253, 253, 293, 327, 327, 424, 424, 514, 514, 533, 577, 587, 587, 649, 649, 693, 709], "ζ = 1/4*": [34, 35, 58, 87, 91, 116, 146, 171, 176, 250, 251, 253, 289, 328, 330, 421, 423, 514, 516, 534, 577, 590, 593, 645, 647, 693, 709], "ζ = 1/2": [55, 55, 79, 79, 85, 120, 143, 171, 171, 249, 251, 251, 284, 330, 330, 420, 420, 516, 516, 535, 577, 597, 597, 643, 643, 692, 709]}}, "density_of_states": {"bin_width_cm-1": 40, "percent_of_modes": [1, 9, 12, 3, 8, 6, 8, 1, 7, 0, 4, 3, 7, 4, 7, 7, 6, 6]}, "mean_frequency_cm-1": 355, "mean_frequency_by_element_cm-1": {"Ba": 93, "In": 174, "I": 271, "O": 442}, "debye_temperature_of_the_mean_frequency_K": 680, "widest_gap_cm-1": 61, "branch_groups": [{"branches": 9, "range_cm-1": [0, 200], "kinetic_energy_percent": {"Ba": 32, "O": 31, "In": 22, "I": 15}}, {"branches": 4, "range_cm-1": [212, 293], "kinetic_energy_percent": {"O": 62, "In": 20, "I": 16}}, {"branches": 2, "range_cm-1": [327, 359], "kinetic_energy_percent": {"O": 87, "I": 10}}, {"branches": 2, "range_cm-1": [420, 451], "kinetic_energy_percent": {"O": 88}}, {"branches": 10, "range_cm-1": [485, 712], "kinetic_energy_percent": {"O": 92}}], "zero_point_energy_meV_per_atom": 65.9, "vibrational_free_energy_meV_per_atom": {"50 K": 66, "100 K": 63, "200 K": 52, "298 K": 33, "600 K": -60, "1000 K": -240}, "vibrational_entropy_J_per_K_mol_atoms": {"50 K": 2.4, "100 K": 6.8, "200 K": 15.0, "298 K": 21.8, "600 K": 36.7, "1000 K": 48.8}, "isochoric_heat_capacity_J_per_K_mol_atoms": {"50 K": 4.3, "100 K": 8.7, "200 K": 15.1, "298 K": 18.9, "600 K": 23.1, "1000 K": 24.2}, "isochoric_specific_heat_at_298_K_J_per_g_K": 0.359, "mean_on_site_force_constant_N_per_m": {"Ba": 85, "In": 287, "I": 857, "O": 218}, "rms_displacement_along_one_axis_at_298_K_Å": {"Ba": 0.096, "In": 0.084, "I": 0.074, "O": 0.104}, "rms_displacement_along_one_axis_at_0_K_Å": {"Ba": 0.039, "In": 0.035, "I": 0.031, "O": 0.059}, "rms_displacement_by_axis_at_298_K_Å": {"Ba": {"c": 0.081, "perpendicular to c": 0.102}, "In": {"c": 0.102, "perpendicular to c": 0.073}, "I": {"c": 0.085, "perpendicular to c": 0.068}, "O": {"c": 0.11, "perpendicular to c": 0.101}}}, "ground_state": {"method": "r²SCAN", "program": "dft", "energy_above_hull_meV_per_atom": 0, "magnetic_order": "none"}, "notes_on_the_results": {"notes": ["For the interpolation, each force constant, apart from the dipoles' part, which is summed by Ewald's method, is shared among its pair's periodic images, with weights that fall as the seventh power of their distance, and the shares are then adjusted to meet Born and Huang's conditions of rotational invariance and zero stress. That leaves the modes at the superlattice's own wavevectors as they were calculated.", "The zone's boundary is listed only where a wave doubles the cell. The softest mode there has 47% of its kinetic energy on Ba, 20% on In, 19% on O and 14% on I, and moves the atoms mostly perpendicular to c.", "The dispersion's lines are in the reciprocal axes of the conventional cell, and run from Γ up to the wave that doubles the primitive cell. A point with * is interpolated, which is least sure for the lowest branches, and can make a real mode imaginary, or an imaginary one real. At ζ = 0 the longitudinal modes have their shift for that direction."]}, "run_times": {"this_property": ["r²SCAN single point, 13 runs (9 atoms, 192 k-points): 13 to 32 s each on 4 vCPUs, summing to 4.7 min.", "r²SCAN single point, 34 runs (18 atoms, 96 k-points): 8 to 29 s each on 16 vCPUs, summing to 6.5 min.", "r²SCAN DFPT permittivity and Born charges with their ground state (9 atoms, 81 k-points, further k-points of its own for the field's response): 28 s on 4 vCPUs (Intel Xeon).", "phonopy, phonon spectrum and thermal properties from given force constants (9 atoms): 2 s on 4 vCPUs (Intel Xeon).", "phonopy, phonon spectrum and thermal properties from given force constants (9 atoms): 15 s on 1 vCPU (Intel Xeon).", "phonopy, phonon density of states from given force constants (9 atoms): 6 s on 1 vCPU (Intel Xeon).", "phonopy, phonon dispersion from given force constants (9 atoms): 1 s on 1 vCPU (Intel Xeon).", "Together these used 2.1 vCPU-hours."]}}